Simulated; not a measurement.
{"formula": "GeAsSe", "space_group": "Pnna", "property": "core-level binding energy in X-ray photoemission", "of": {"line": "As 3d5/2"}, "method": {"name": "HSE06 without the valence electrons' spin–orbit coupling, with a core electron taken out of one atom in a supercell of 48 atoms, and the valence electrons relaxed (ΔSCF)", "program": "dft", "known_error": "In our tests without moments, this calculation in HSE06 put 15 measured lines of elements past Ti too low by 0.4 to 2.8 eV, so only differences between one element's crystals should be set against measurements."}, "notes": ["The hole leaves the supercell charged. The DFT code adds 0.21 eV for its periodic images, with the electrons' permittivity of 7.2 to 9.5 that it gives in r²SCAN.", "Counted from the valence band's top, an energy tells as much of that top as of the atom's charge, and a spectrum that is counted from the Fermi level would lie higher.", "The energies are the calculation's own, with no measured line to set their scale. In the supercell, the DFT code's search for a lower state of the electrons was off. Satellites, vibrations and surfaces are left out.", "The remaining notes are on the crystal's structure and ground state.", "The gap in r²SCAN+rVV10 is typically 20 to 30% too narrow, by our tests."], "values": {"binding_energy_from_the_valence_band_top_eV": 39.9, "counted_from": "the valence band's top"}, "structure": {"cell": {"a": 5.085, "b": 10.188, "c": 11.907}, "sites": [["Ge", "4c", 0.25, 0, 0.2343], ["Ge", "4d", 0.7052, 0.25, 0.25], ["As", "8e", 0.0785, 0.5855, 0.8688], ["Se", "8e", 0.0716, 0.6566, 0.39]], "relaxed_in": "r²SCAN+rVV10", "starting_structure": "a measured one from the Crystallography Open Database"}, "ground_state": {"method": "r²SCAN+rVV10", "program": "dft", "energy_above_hull_meV_per_atom": 0, "magnetic_order": "none"}, "notes_on_the_results": {"notes": ["The same calculation in plain r²SCAN gives 41.05 eV. Part of that difference is the core's own, and alike in all of the element's crystals."]}, "run_times": {"this_property": ["HSE06 single point (24 atoms, 16 k-points): 48 s on 16 vCPUs (AMD EPYC).", "r²SCAN DFPT permittivity and Born charges with their ground state (24 atoms, 36 k-points, further k-points of its own for the field's response): 82 s on 16 vCPUs (AMD EPYC).", "pydefect, image-charge correction: 2 s on 4 vCPUs (AMD EPYC).", "HSE06 ΔSCF core-level binding energy from a ground state and a spin-polarised core-hole run (48 atoms, 8 k-points): 59 min on 32 vCPUs (Intel Xeon).", "r²SCAN+rVV10 single point (24 atoms, 16 k-points): 18 s on 4 vCPUs (AMD EPYC).", "r²SCAN single point (24 atoms, 16 k-points): 18 s on 4 vCPUs (AMD EPYC).", "r²SCAN ΔSCF core-level binding energy from a ground state and a spin-polarised core-hole run (48 atoms, 8 k-points): 2.1 min on 16 vCPUs (AMD EPYC).", "Together these used 33 vCPU-hours."]}}